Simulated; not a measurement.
{"formula": "LaC6N9", "space_group": "Cmcm", "property": "band gap", "method": {"name": "HSE06, without phonons or spin–orbit coupling, but for the values that name the coupling", "program": "dft"}, "notes": ["HSE06's band edges were sought on its k-mesh, at points where the ground state's bands lie at or near their edges, and where its own levels pointed to a narrower gap. So a place that symmetry doesn't fix is usually taken from those bands, and is only rough.", "Coordinates of k are in the reciprocal axes of the conventional cell."], "structure": {"cell": {"a": 7.965, "b": 11.714, "c": 10.372}, "sites": [["La", "4c", 0, 0.2131, 0.25], ["C", "8g", 0.1408, 0.9137, 0.25], ["C", "16h", 0.1418, 0.3556, 0.5497], ["N", "4c", 0, 0.9696, 0.25], ["N", "8f", 0, 0.3412, 0.0098], ["N", "8g", 0.2284, 0.3692, 0.25], ["N", "16h", 0.225, 0.1349, 0.0949]], "relaxed_in": "r²SCAN", "starting_structure": "a calculated one from the Materials Project"}, "values": {"band_gap_eV": 5.02, "gap_type": "indirect, but nearly direct", "valence_top_at": "Γ", "conduction_bottom_at": "near k = (0.2, 0, 0)", "least_direct_gap_eV": 5.04, "least_direct_gap_at": "Γ", "band_gap_with_spin_orbit_eV": 5.02}, "ground_state": {"method": "r²SCAN", "program": "dft", "energy_above_hull_meV_per_atom": 279, "band_gap_eV": 4.11, "magnetic_order": "none"}, "notes_on_the_results": {"notes": ["At their nearest, the two edges' k-points lie 0.16 Å⁻¹ apart.", "Spin–orbit coupling doesn't change the gap in r²SCAN on this structure, and so is taken not to change HSE06's."], "on_the_method": {"known_error": "In our tests on crystals other than halides to which it gave 4 to 6 eV, HSE06 missed 14 measured band gaps by 0.4 eV on average, nearly always too narrow, and 28 edges of absorption by as much, either way."}}, "run_times": {"this_property": ["HSE06 single point with band energies (32 atoms, 16 k-points, bands at 5 k-points): 20 s on 16 vCPUs (AMD EPYC).", "r²SCAN+SOC single point with band energies (32 atoms, 24 k-points, with a search for the band edges over many further k-points): 32 s on 16 vCPUs (AMD EPYC).", "Together these used 14 vCPU-minutes.", "Of these, the runs added for a study of the band edges with spin–orbit coupling (methods run: r²SCAN+SOC) used 8.5 vCPU-minutes.", "A calculation may also rest on runs that weren't added for it."]}}